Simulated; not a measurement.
{"series": "S in place of Al at the grain boundaries of RhAl (CsCl type)", "what_changes": "the boundary", "about": "These values are gathered from the members' own records, and the series may have further members that aren't given here. A pair of members is compared in the methods that have both. The methods disagree on it if two put it in opposite orders, each by more than any stated margin, and it's otherwise too close to tell if one is within that margin. Signs are counted likewise. A percentage is null where the mean size is within the margin. Agreement between methods doesn't show that they're right.", "quantities": [{"quantity": "segregation energy, in eV: the guest's lowest form at the boundary less its lowest in the bulk, so negative where it's bound", "methods_and_checks": ["r²SCAN relaxations, from a learned potential's search, with the other methods as single points on those structures, scaled to their own lattices. They're at 0 K, with one guest in a small periodic cell. A guest is kept to its named sort of site, in the bulk too, though it may prefer another. In our tests on 6 cases in conducting compounds, twice the area moved the lowest segregation energy by 0.03 eV on average (3% of the mean size, and at most 0.05 eV), and the change in the work of separation by 0.02 eV on average (2% of the mean size, and at most 0.03 eV). Harder searches on other potentials found a form over 0.05 eV lower, in the bulk or at the boundary, in 1 of 20 random cases, and on the faces in 1 of 20. The wider cells were of NiAl, RuAl and TiN, the searches were in those, ZrN and TaN, and neither had a silicide or an antisite. Too few measurements could be compared to pass or fail our segregation energies in conducting compounds. Against the only one, a loosely measured free energy in NiAl, r²SCAN bound the guest too strongly, by 438% of the measured size."], "members": [{"member": "Σ3 (112)[1-10] symmetric tilt boundary", "r²SCAN": -1.37, "PBEsol": -1.15, "RPBE": -1.1}, {"member": "Σ5 (310)[001] symmetric tilt boundary", "r²SCAN": -2.04, "PBEsol": -1.83, "RPBE": -1.67}, {"member": "Σ3 (111)[1-10] symmetric tilt boundary", "r²SCAN": -2.14, "PBEsol": -1.79, "RPBE": -1.76}], "agreement": {"margin": 0.05, "all methods": {"on_each_member's_sign": {"agree": 3, "disagree": 0}, "on_each_pair's_order": {"agree": 2, "disagree": 0, "too_close_to_tell": 1}}, "PBEsol against r²SCAN": {"on_each_member's_sign": {"agree": 3, "disagree": 0}, "on_each_pair's_order": {"agree": 2, "disagree": 0, "too_close_to_tell": 1}, "mean_difference": 0.26, "mean_absolute_difference_as_percent_of_the_mean_size": 14.1, "mean_absolute_difference_in_changes_between_members_as_percent_of_their_mean_size": 18.2}, "RPBE against r²SCAN": {"on_each_member's_sign": {"agree": 3, "disagree": 0}, "on_each_pair's_order": {"agree": 3, "disagree": 0}, "mean_difference": 0.34, "mean_absolute_difference_as_percent_of_the_mean_size": 18.4, "mean_absolute_difference_in_changes_between_members_as_percent_of_their_mean_size": 14.3}}}, {"quantity": "change in the ideal work of separation, in eV for each guest, when the boundary is parted into two free faces, with the guest in its lowest form on or just under either face", "methods_and_checks": ["r²SCAN relaxations, from a learned potential's search, with the other methods as single points on those structures, scaled to their own lattices. They're at 0 K, with one guest in a small periodic cell. A guest is kept to its named sort of site, in the bulk too, though it may prefer another. In our tests on 6 cases in conducting compounds, twice the area moved the lowest segregation energy by 0.03 eV on average (3% of the mean size, and at most 0.05 eV), and the change in the work of separation by 0.02 eV on average (2% of the mean size, and at most 0.03 eV). Harder searches on other potentials found a form over 0.05 eV lower, in the bulk or at the boundary, in 1 of 20 random cases, and on the faces in 1 of 20. The wider cells were of NiAl, RuAl and TiN, the searches were in those, ZrN and TaN, and neither had a silicide or an antisite. Too few measurements could be compared to pass or fail our changes to cohesion in conducting compounds. r²SCAN had the right sign for 0 of 2 guests that mechanical tests find to strengthen NiAl's boundaries, or for 2 of 2 with the guest left where the cut finds it. No other compound was checked."], "members": [{"member": "Σ3 (112)[1-10] symmetric tilt boundary", "r²SCAN": -2.62, "PBEsol": -2.26, "RPBE": -2.42}, {"member": "Σ5 (310)[001] symmetric tilt boundary", "r²SCAN": -2.37, "PBEsol": -2.1, "RPBE": -2.21}, {"member": "Σ3 (111)[1-10] symmetric tilt boundary", "note": "So its faces are metastable, and the value of a guest that disturbs them is unsure by up to about 0.3 eV. ", "r²SCAN": -2.31, "PBEsol": -2.13, "RPBE": -2.13}], "agreement": {"margin": 0.05, "all methods": {"on_each_member's_sign": {"agree": 3, "disagree": 0}, "on_each_pair's_order": {"agree": 2, "disagree": 0, "too_close_to_tell": 1}}, "PBEsol against r²SCAN": {"on_each_member's_sign": {"agree": 3, "disagree": 0}, "on_each_pair's_order": {"agree": 2, "disagree": 0, "too_close_to_tell": 1}, "mean_difference": 0.27, "mean_absolute_difference_as_percent_of_the_mean_size": 11.1, "mean_absolute_difference_in_changes_between_members_as_percent_of_their_mean_size": 58.1}, "RPBE against r²SCAN": {"on_each_member's_sign": {"agree": 3, "disagree": 0}, "on_each_pair's_order": {"agree": 3, "disagree": 0}, "mean_difference": 0.18, "mean_absolute_difference_as_percent_of_the_mean_size": 7.4, "mean_absolute_difference_in_changes_between_members_as_percent_of_their_mean_size": 12.9}}}]}